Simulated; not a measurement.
{"formula": "KNaSiF6", "space_group": "Pnma", "property": "dielectric response", "method": {"name": "r²SCAN perturbation theory, at 0 K", "program": "dft", "known_error": "In our tests against measurements, in r²SCAN, electronic permittivities of main-group and closed-shell compounds were typically 4% too high (65 crystals)."}, "notes": ["The indices and the reflectance, at normal incidence, hold well below the gap and above the vibrations, and the polarisability is by Clausius and Mossotti's relation. A single permittivity is a mean over directions, and the single index and the reflectance follow from the mean electronic permittivity. The principal indices are listed lowest first, and the birefringence is their spread.", "Tensors have x along a and y in the plane of a and b, and a Born tensor is that of the atom at its site's listed position, with a row for each direction of the field. An element's sites are numbered in the structure's order.", "The listed frequencies are harmonic, at Γ and transverse, with each degenerate set given once, and a negative one is imaginary. Stability away from Γ wasn't calculated.", "The remaining notes are on the crystal's structure and ground state.", "The gap of a halide in r²SCAN is typically 25 to 35% too narrow, by our tests."], "values": {"static_permittivity": null, "electronic_permittivity": 1.82, "ionic_permittivity": null, "refractive_index": 1.35, "principal_refractive_indices": [1.346, 1.35, 1.351], "birefringence": 0.004, "reflectance_below_the_gap": 0.022, "electronic_polarisability_Å3_per_formula_unit": 6.2, "static_permittivity_tensor": null, "electronic_permittivity_tensor": [[1.82, 0, 0], [0, 1.82, 0], [0, 0, 1.81]], "born_charges_e": [{"site": "K", "mean": 1.19, "tensor": [[1.18, 0, -0.03], [0, 1.16, 0], [-0.03, 0, 1.22]]}, {"site": "Na", "mean": 1.08, "tensor": [[1.07, 0, -0.01], [0, 1.13, 0], [-0.03, 0, 1.05]]}, {"site": "Si", "mean": 3.34, "tensor": [[3.4, 0, 0.03], [0, 3.37, 0], [0.08, 0, 3.25]]}, {"site": "F1", "mean": -0.95, "tensor": [[-0.99, 0, -0.3], [0, -0.78, 0], [-0.29, 0, -1.08]]}, {"site": "F2", "mean": -0.93, "tensor": [[-0.93, 0, -0.31], [0, -0.77, 0], [-0.3, 0, -1.09]]}, {"site": "F3", "mean": -0.93, "tensor": [[-0.93, -0.23, 0.14], [-0.25, -1.04, 0.19], [0.14, 0.18, -0.84]]}, {"site": "F4", "mean": -0.93, "tensor": [[-0.93, -0.19, -0.14], [-0.17, -1.02, -0.13], [-0.12, -0.12, -0.84]]}], "infrared_active_frequencies_cm-1": [35, 58, 68, 71, 75, 112, 131, 138, 140, 146, 152, 162, 167, 181, 184, 188, 257, 262, 266, 268, 389, 390, 399, 412, 412, 472, 476, 478, 478, 487, 494, 499, 511, 657, 659, 707, 718, 735, 747, 798], "permittivity_that_each_adds": null, "other_optical_frequencies_cm-1": [-53, -48, 18, 51, 52, 53, 57, 59, 77, 78, 81, 93, 95, 97, 117, 120, 121, 122, 127, 134, 141, 144, 152, 152, 155, 162, 168, 184, 200, 258, 258, 265, 267, 267, 270, 272, 273, 386, 393, 398, 398, 399, 409, 410, 468, 476, 477, 477, 481, 482, 483, 491, 492, 493, 495, 496, 660, 661, 708, 741, 742, 746, 750, 756, 820], "highest_polar_longitudinal_frequency_cm-1": 826}, "structure": {"cell": {"a": 9.34, "b": 5.397, "c": 9.606}, "sites": [["K", "4c", 0.0216, 0.25, 0.1744], ["Na", "4c", 0.3754, 0.25, 0.9486], ["Si", "4c", 0.2298, 0.25, 0.5781], ["F", "4c", 0.1096, 0.25, 0.4424], ["F", "4c", 0.3479, 0.25, 0.7112], ["F", "8d", 0.1307, 0.0269, 0.654], ["F", "8d", 0.1754, 0.5273, -0.0056]], "relaxed_in": "r²SCAN", "starting_structure": "a measured one from the Crystallography Open Database"}, "ground_state": {"method": "r²SCAN", "program": "dft", "energy_above_hull_meV_per_atom": 6, "magnetic_order": "none"}, "notes_on_the_results": {"notes": ["The static permittivity is too unsure to count as a result. A vibration at Γ is imaginary, at 53i cm⁻¹, so in r²SCAN the crystal would distort, unless zero-point motion or heat holds it. The ions' response holds only at a minimum. Moving the atoms along the vibration at 53i cm⁻¹ would lower the space group to P2_1/c. As calculated, the static permittivity would be 6.43 along a, 10.9 along b and 4.21 along c, with a mean of 7.18.", "The lowest optical vibration's kinetic energy is 95% F, and the highest one's 63% Si and 36% F.", "By site, the lowest vibration's kinetic energy is 35% F3, 33% F1, 16% F4 and 11% F2.", "The structure's symmetry forbids piezoelectricity."]}, "run_times": {"this_property": ["r²SCAN DFPT Γ-point phonons, permittivity and Born charges with their ground state (36 atoms, 24 k-points, further k-points of its own for the field's response): 1.9 min on 16 vCPUs (Intel Xeon)."]}}